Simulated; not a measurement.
{"material": "amorphous Ge₄₂Sb₂₇Te₃₁", "family": "infrared chalcogenide glasses", "design": {"base": "Ge", "second": "Te", "second_percent": 31, "third": "Sb", "third_percent": 27, "fourth": null, "fourth_percent": 0}, "nominal_atomic_percent": {"Ge": 42.0, "Sb": 27.0, "Te": 31.0}, "method": "One cell of this glass, which learned potentials quenched from the melt and DFT then relaxed. One cell's values scatter about the glass's. The melts were cooled under a load, which was chosen to bring six trial glasses near their measured densities. So fast a quench leaves more disorder than a real glass has, and the composition may really crystallise or unmix. VASP then calculated the cells in r²SCAN+rVV10 at one k-point, without spin. A cell counts as relaxed if no force is over 0.15 eV/Å. A learned potential proposes how the ions follow a strain or a field, and directions in which it slides are pinned. That can leave one cell's modulus a fifth too high. The moduli are Voigt's averages, an upper bound. Neighbours are counted within 0.4 Å of the sum of their covalent radii but not across four-membered rings, and their means are over the atoms. The mean bond length averages each kind of bond's median. The formation energy is from the elements' crystals and molecules, whose runs had their own cutoff and k-meshes, with no correction. The electrons' responses are plain r²SCAN's. The spectrum is of independent electrons on a finer mesh, with the empty bands raised by HSE06's shift. Tauc's line is fitted where α is 100,000 to 400,000 per cm. The index is at 1550 nm, from that spectrum alone. The index leaves out the defects' absorption, below the Tauc gap or under 0.25 eV in r²SCAN. A nearly gapless cell's index can be a fifth from the others'.", "check_against_measurements": {"summary": "Against measurements on chalcogenide films and glasses, this method's mean error, and its root-mean-square error in a change, were: density 3% low and 4% (32 cases, and 1 with no value); Young's modulus 14% low and 20% (32 cases); index 7% high and 11% (18 cases); dielectric constant κ 4% high and 24% (8 cases, and 2 with no value); Tauc gap 22% low and 29% (27 cases). Over amorphous materials of all sorts, they were 1% high and 2% for 50 bond lengths, and 1% high and 13% for 53 coordination numbers. Between like materials the Tauc gap did no better than predicting no change. There were too few cases to judge dielectric constant κ. No formation energy or thermal conductivity was compared.", "properties": {"density": {"bar": "met", "least_change_taken_as_resolved": "10%"}, "Young's modulus": {"bar": "missed, with an error in a change of 20%, against a bar of 13% and 44% for predicting no change", "least_change_taken_as_resolved": "22%"}, "refractive index": {"bar": "missed, with an error in a change of 11%, against a bar of 3.5% and 22% for predicting no change", "least_change_taken_as_resolved": "13%"}, "mean bond length": {"bar": "missed, with an error in a change of 2.7% among films, against a bar of 2% and 22% for predicting no change", "least_change_taken_as_resolved": "4%"}, "mean coordination number": {"bar": "missed, with an error in a change of 13% (15% among films), against a bar of 10% and 69% for predicting no change", "least_change_taken_as_resolved": "17%"}}, "failed": {"Tauc gap, between like materials": "an error in a change of 29%, against a bar of 9% and 24% for predicting no change"}}, "atoms_in_the_cell": {"Ge": 41, "Sb": 26, "Te": 30}, "density_g_per_cm3": 5.822, "youngs_modulus_gpa": 40.83, "mean_coordination": 3.34, "mean_bond_length_angstrom": 2.738, "formation_energy_ev_per_atom": 0.102, "refractive_index": 5.878, "bulk_modulus_gpa": 30.922, "shear_modulus_gpa": 15.95, "hse06_gap_between_levels_at_gamma_ev": 0.426, "failures": ["It gave no response to a field. Its gap in r²SCAN is under 0.25 eV, which is too narrow for a finite field."], "structure_from_the_learned_potential": {"cubic_cell_side_angstrom": 14.141, "positions_angstrom": {"Ge": [[8.967, 2.651, 8.296], [10.619, 6.147, 10.381], [8.122, 3.651, 1.101], [11.824, 0.648, 3.09], [4.904, 0.069, 12.147], [11.294, 9.288, 8.101], [8.654, 9.556, 11.22], [12.805, 4.306, 12.709], [11.677, 12.971, 6.58], [2.316, 4.701, 3.659], [0.935, 6.696, 7.442], [6.69, 11.012, 11.034], [13.546, 6.585, 1.685], [0.336, 6.233, 3.966], [8.504, 7.353, 10.07], [9.149, 12.823, 6.523], [1.856, 9.5, 0.546], [7.916, 7.5, 7.616], [6.567, 12.142, 0.731], [7.171, 1.294, 4.78], [6.342, 11.286, 8.565], [1.145, 0.842, 13.87], [9.614, 7.065, 14.097], [7.026, 12.942, 12.569], [3.378, 11.314, 3.167], [8.818, 9.371, 13.649], [3.775, 14.042, 5.435], [2.182, 3.636, 1.341], [3.047, 13.25, 13.591], [8.483, 12.444, 2.194], [3.545, 9.591, 7.184], [4.299, 0.698, 9.785], [10.522, 5.221, 12.648], [2.75, 10.909, 12.788], [7.584, 12.971, 4.497], [4.084, 0.637, 3.044], [0.907, 10.357, 11.055], [4.354, 12.855, 1.504], [5.003, 9.767, 12.408], [12.931, 11.118, 7.619], [11.052, 6.688, 1.895]], "Sb": [[4.425, 3.967, 6.615], [0.86, 7.297, 13.605], [6.976, 5.967, 11.805], [8.584, 4.787, 4.835], [2.7, 3.647, 12.392], [4.438, 7.357, 11.344], [5.006, 5.034, 3.966], [12.905, 9.104, 12.14], [5.534, 1.291, 6.875], [12.873, 7.386, 9.814], [9.419, 0.124, 12.52], [6.0, 2.584, 2.7], [1.068, 10.951, 6.231], [7.555, 7.31, 3.785], [6.349, 9.493, 0.602], [10.812, 6.252, 6.096], [0.464, 5.317, 11.034], [8.719, 3.296, 12.605], [14.055, 2.892, 9.43], [10.863, 10.7, 10.391], [10.386, 10.748, 1.198], [6.156, 3.597, 10.366], [1.731, 13.611, 7.261], [0.716, 12.079, 3.637], [11.502, 12.323, 13.227], [10.411, 13.548, 9.857]], "Te": [[3.634, 6.095, 13.897], [1.979, 8.621, 9.286], [13.614, 3.924, 1.084], [3.296, 7.103, 6.136], [9.068, 10.168, 6.826], [3.808, 12.255, 9.158], [3.545, 4.483, 9.677], [5.266, 2.5, 13.156], [7.861, 13.79, 8.675], [1.813, 1.107, 10.777], [1.598, 1.247, 2.461], [13.964, 12.402, 9.724], [13.874, 9.979, 1.991], [12.372, 2.002, 11.543], [12.824, 4.506, 5.049], [10.288, 8.297, 3.796], [9.4, 0.701, 1.795], [11.154, 4.366, 8.479], [13.143, 13.706, 0.874], [5.196, 11.66, 5.162], [13.813, 8.207, 5.555], [7.302, 6.257, 1.08], [11.606, 12.243, 4.061], [13.181, 0.9, 6.562], [1.896, 3.015, 5.649], [7.251, 4.74, 7.687], [5.667, 8.491, 8.681], [10.342, 4.184, 2.517], [9.601, 1.864, 5.723], [3.525, 8.802, 2.445]]}}, "structure_relaxed_by_dft": {"cubic_cell_side_angstrom": 14.168, "positions_angstrom": {"Ge": [[9.178, 2.573, 8.423], [10.597, 6.125, 10.401], [8.295, 3.479, 1.197], [12.034, 0.59, 3.345], [4.863, 0.08, 12.124], [11.33, 9.469, 8.365], [8.646, 9.619, 11.166], [12.883, 4.299, 12.794], [11.754, 12.989, 6.626], [2.284, 4.618, 3.563], [0.404, 7.025, 7.562], [6.637, 11.036, 11.023], [13.683, 6.752, 1.83], [0.676, 6.606, 4.171], [8.533, 7.411, 9.967], [9.217, 12.814, 6.518], [1.93, 9.495, 0.54], [7.859, 7.328, 7.523], [6.621, 12.156, 0.672], [7.196, 1.229, 4.814], [6.328, 11.196, 8.524], [1.221, 0.761, 13.827], [9.657, 6.995, 14.089], [7.014, 13.015, 12.528], [3.465, 11.214, 3.171], [8.842, 9.304, 13.584], [3.833, 13.965, 5.413], [2.192, 3.588, 1.272], [3.068, 13.19, 13.6], [8.547, 12.416, 2.168], [3.444, 9.546, 7.204], [4.268, 0.753, 9.76], [10.536, 5.109, 12.642], [2.829, 10.864, 12.798], [7.634, 12.929, 4.464], [4.073, 0.543, 3.025], [0.896, 10.501, 11.137], [4.381, 12.781, 1.481], [5.053, 9.716, 12.393], [13.006, 11.22, 7.808], [11.137, 6.757, 1.893]], "Sb": [[4.335, 4.015, 6.537], [0.734, 7.368, 13.651], [6.998, 6.052, 11.719], [8.714, 4.737, 4.778], [2.696, 3.653, 12.437], [4.432, 7.288, 11.36], [4.955, 4.901, 3.819], [12.939, 9.292, 12.369], [5.479, 1.341, 6.855], [12.807, 7.522, 10.026], [9.468, 0.067, 12.672], [6.031, 2.425, 2.683], [1.052, 10.944, 6.332], [7.441, 7.155, 3.718], [6.396, 9.498, 0.577], [10.906, 6.425, 5.989], [0.427, 5.405, 11.066], [8.808, 3.02, 12.669], [13.975, 3.011, 9.366], [10.751, 11.076, 10.504], [10.424, 10.658, 1.121], [6.215, 3.556, 10.425], [1.884, 13.573, 7.257], [0.891, 12.171, 3.74], [11.741, 12.144, 13.209], [10.268, 13.905, 9.884]], "Te": [[3.625, 6.114, 13.952], [1.819, 8.717, 9.325], [13.655, 4.026, 1.171], [2.839, 7.138, 6.059], [9.153, 10.15, 6.894], [3.812, 12.296, 9.164], [3.623, 4.447, 9.694], [5.25, 2.501, 13.206], [7.728, 13.744, 8.614], [1.789, 1.199, 10.779], [1.609, 1.215, 2.379], [13.951, 12.591, 9.9], [14.003, 10.254, 1.918], [12.363, 2.079, 11.507], [13.117, 4.74, 5.114], [10.15, 8.336, 3.76], [9.549, 0.665, 2.028], [11.223, 4.448, 8.423], [13.021, 14.054, 0.742], [5.301, 11.59, 5.186], [13.339, 8.524, 5.619], [7.32, 6.103, 0.925], [11.736, 12.163, 4.112], [13.188, 0.959, 6.387], [1.86, 2.891, 5.61], [7.288, 4.548, 7.718], [5.58, 8.304, 8.548], [10.559, 4.214, 2.594], [9.633, 1.806, 5.776], [3.498, 8.644, 2.472]]}}, "run_times": ["melt and quench on a learned NEP in LAMMPS, and an anneal on PET-MAD-S 1.6, 6 runs (97 to 103 atoms): 805 to 1,559 s each on 4 vCPUs (AMD EPYC, Intel Xeon).", "r²SCAN+rVV10 relaxation in VASP, 6 runs (97 to 103 atoms): 514 to 2,310 s each on 16 vCPUs (AMD EPYC, Intel Xeon).", "r²SCAN response to a field in VASP, with no result, 3 runs: 76 to 208 s each on 16 vCPUs (AMD EPYC).", "r²SCAN+rVV10 elastic constants in VASP, 6 runs (97 to 103 atoms): 733 to 1,131 s each on 16 vCPUs (AMD EPYC, Intel Xeon).", "HSE06 levels in VASP, 4 runs (97 to 103 atoms): 133 to 172 s each on 16 vCPUs (AMD EPYC, Intel Xeon).", "r²SCAN optical spectrum in VASP, 4 runs (97 to 103 atoms): 326 to 667 s each on 16 vCPUs (AMD EPYC, Intel Xeon).", "r²SCAN response to a field in VASP (97 atoms): 1,702 s on 16 vCPUs (Intel Xeon).", "r²SCAN+rVV10 force constants in VASP (97 atoms): 539 s on 16 vCPUs (AMD EPYC)."]}